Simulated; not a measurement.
{"formula": "Y2ZnPdO6", "space_group": "P2_1/c", "property": "relaxed structure and formation energy", "method": {"name": "r²SCAN", "program": "dft", "known_error": "On oxides and halides in our tests, it missed measured formation enthalpies by 0.07 eV per atom and volumes by 1% on average. Its competing phases and elements may have used one too. Put on one zero, their energies agreed within 0.13 meV per atom in nine of ten, but about one magnetic run in fifty ended in another state."}, "notes": ["A learned potential took the relaxation's first steps, and DFT finished it. No distortion of lower symmetry was looked for, except any that an order of spins or orbitals brings, so the crystal may be unstable against one.", "The hull is built from a list of measured and predicted phases of these elements, in the same method. Most of those were relaxed by a learned potential and then loosely by DFT, which in a few left the potential's cell as it was.", "In our tests the cohesive energies of 22 transition metals missed by 0.4 eV per atom on average, and a compound carries its elements' errors in proportion.", "A label such as O1 counts that element's sites, in the structure's order.", "Our list of phases has no other structure of this formula, so none was compared.", "The gap of an oxide of Zn, Cd, In or tetravalent Sn in r²SCAN is often half the real one."], "structure": {"cell": {"a": 5.298, "b": 5.687, "c": 9.269, "beta": 124.82}, "sites": [["Y", "4e", 0.2715, 0.0766, 0.749], ["Zn", "2a", 0, 0, 0], ["Pd", "2d", 0.5, 0, 0.5], ["O", "4e", 0.1323, 0.0454, 0.2529], ["O", "4e", 0.249, 0.6895, 0.0583], ["O", "4e", 0.3796, 0.1988, 0.0614]], "relaxed_in": "r²SCAN", "before_relaxation": {"source": "a calculated one from the Alexandria database", "space_group": "P2_1/c", "cell": {"a": 5.368, "b": 5.75, "c": 9.409, "beta": 124.77}, "sites": [["Y", "4e", 0.2723, 0.0764, 0.7486], ["Zn", "2a", 0, 0, 0], ["Pd", "2d", 0.5, 0, 0.5], ["O", "4e", 0.1287, 0.0487, 0.2535], ["O", "4e", 0.251, 0.6902, 0.0604], ["O", "4e", 0.3812, 0.1986, 0.0643]]}}, "values": {"formation_energy_eV_per_atom": -2.452, "energy_above_hull_meV_per_atom": 24, "cohesive_energy_eV_per_atom": 5.54, "band_gap_eV": 1.82, "gap_is_direct": false, "least_direct_gap_eV": 1.85, "density_g_per_cm3": 6.45, "volume_Å3_per_atom": 11.46, "magnetic_order": "none", "dimensions_of_bonding": 3, "is_polar": false, "nearest_neighbours_Å": {"Pd–O": 2.0, "Zn–O": 2.04, "Y–O": 2.24}, "neighbours": {"Y": "8 O at 2.24 to 2.70 Å [1 more O at 3.24 Å]", "Zn": "6 O (2 at 2.04 and 4 at 2.08 Å) [ZnO₆ octahedron, angles 87 to 93°]", "Pd": "6 O (2 at 2.00, 2 at 2.01 and 2 at 2.02 Å) [PdO₆ octahedron]", "O1": "1 Pd at 2.00 Å, 1 Zn at 2.04 Å and 2 Y at 2.24 and 2.28 Å", "O2": "1 Pd at 2.01 Å, 1 Zn at 2.08 Å and 3 Y (1 at 2.28, 1 at 2.50 and 1 at 2.68 Å)", "O3": "1 Pd at 2.02 Å, 1 Zn at 2.08 Å and 3 Y (1 at 2.29, 1 at 2.47 and 1 at 2.70 Å)"}, "shortest_distances_of_other_pairs_Å": {"Y–Zn": 3.07, "Y–Pd": 3.08, "Y–Y": 3.73, "Zn–Pd": 3.8}, "lowest_mixture_of_other_formulas": [{"formula": "Y2Pd2O7", "space_group": "Fd-3m", "share_of_atoms": 0.55, "formation_energy_eV_per_atom": -2.147, "structure_is_from": "Alexandria"}, {"formula": "Y2O3", "space_group": "Ia-3", "share_of_atoms": 0.25, "formation_energy_eV_per_atom": -3.871, "structure_is_from": "the Materials Project"}, {"formula": "ZnO", "space_group": "P6_3mc", "share_of_atoms": 0.2, "formation_energy_eV_per_atom": -1.636, "structure_is_from": "the Materials Project"}], "energy_above_that_mixture_meV_per_atom": 24}, "notes_on_the_results": {"notes": ["Through its 8 O, Y shares faces with 1 Zn and 1 Pd, edges with 4 Y, 2 Zn and 2 Pd, and corners with 6 Y, 1 Zn and 1 Pd. Through its 6 O, Zn shares faces with 2 Y, edges with 4 Y, and corners with 2 Y and 6 Pd. Through its 6 O, Pd shares faces with 2 Y, edges with 4 Y, and corners with 2 Y and 6 Zn.", "The formation energy is relative to hcp Y (ferromagnetic in r²SCAN, unlike the real metal; the moments lower that metal by about 40 meV per Y atom), hcp Zn, fcc Pd (ferromagnetic in r²SCAN, unlike the real metal; the moments lower that metal by about 10 meV per Pd atom) and O₂ molecules.", "No moments survive from a start with parallel spins.", "The band gap is indirect, from Γ to the zone-boundary point k = (0.5, 0.5, −0.5). The least direct gap lies at the zone-boundary point k = (0.5, 0.5, −0.5). Here k is in the reciprocal axes of the conventional cell."]}, "run_times": {"relaxation_and_ground_state": ["The learned potential PET-MAD, first guess at the structure, which DFT may not use (20 atoms): 10 s on 4 vCPUs (Intel Xeon).", "r²SCAN single point (20 atoms, 36 k-points, spin-polarised): 19 s on 4 vCPUs (AMD EPYC).", "r²SCAN single point (20 atoms, 180 k-points): 13 s on 16 vCPUs (AMD EPYC).", "r²SCAN relaxation (20 atoms, 36 k-points, 5 steps): 10 s on 16 vCPUs (AMD EPYC).", "r²SCAN single point with band energies (20 atoms, 48 k-points, bands at 99 k-points): 21 s on 16 vCPUs (Intel Xeon).", "r²SCAN single point with band energies (20 atoms, 48 k-points, bands at 10 k-points): 14 s on 4 vCPUs (AMD EPYC).", "Together these used 15 vCPU-minutes."]}}